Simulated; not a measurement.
{"formula": "Sc6GeSe3S2", "space_group": "C2/m", "property": "electric field gradients and quadrupole couplings", "method": {"name": "r²SCAN", "program": "dft", "known_error": "In our tests on 74 crystals, 83 quadrupole couplings of various elements lay typically 10% from the measured ones, and within 25% four times in five, though small ones can be far off."}, "notes": ["The gradients are for atoms at rest. Vzz is the tensor's principal value of largest size. A coupling is the size of eQVzz/h, for the isotope's tabulated quadrupole moment Q (Stone, IAEA, INDC(NDS)-0833, 2021). A site's number counts its element's sites in the structure's order."], "caution": "Some of these results are doubtful; see the notes after them.", "structure": {"cell": {"a": 6.576, "b": 11.388, "c": 6.66, "beta": 109.2}, "sites": [["Sc", "4i", 0.2585, 0, 0.7714], ["Sc", "8j", 0.2434, 0.1671, 0.229], ["Ge", "2a", 0, 0, 0], ["Se", "2d", 0, 0.5, 0.5], ["Se", "4h", 0, 0.1668, 0.5], ["S", "4g", 0, 0.3333, 0]], "relaxed_in": "r²SCAN", "starting_structure": "a calculated one from the Alexandria database"}, "values": {"sites": {"Sc1": {"Vzz_1e21_V_per_m2": -1.98, "asymmetry": 0.03, "Vzz_axis": "along its bonds to Ge and Se", "isotope": "45Sc", "quadrupole_coupling_size_MHz": 10.5, "highest_NQR_line_MHz": 2.26}, "Sc2": {"Vzz_1e21_V_per_m2": -2.05, "asymmetry": 0.01, "Vzz_axis": "along its bonds to Ge and Se", "isotope": "45Sc", "quadrupole_coupling_size_MHz": 10.9, "highest_NQR_line_MHz": 2.33}, "Ge": {"Vzz_1e21_V_per_m2": 0.28, "asymmetry": 0.13, "isotope": "73Ge", "quadrupole_coupling_size_MHz": 1.31, "highest_NQR_line_MHz": 0.218}, "Se1": {"Vzz_1e21_V_per_m2": 1.96, "asymmetry": 0.6}, "Se2": {"Vzz_1e21_V_per_m2": 1.71, "asymmetry": 0.23}, "S": {"Vzz_1e21_V_per_m2": 0.05, "asymmetry": 0.07, "isotope": "33S", "quadrupole_coupling_size_MHz": 0.092, "highest_NQR_line_MHz": 0.046}}}, "ground_state": {"method": "r²SCAN", "program": "dft", "energy_above_hull_meV_per_atom": 19, "magnetic_order": "none"}, "notes_on_the_results": {"notes": ["At Ge, Se1, Se2 and S, a coarser mesh of k-points may change the gradient by up to a quarter, or by 0.04 × 10²¹ V/m² where it is small."]}, "run_times": {"this_property": ["r²SCAN single point with electric field gradients, 2 runs (12 atoms): 12 s (448 k-points) and 26 s (768 k-points) on 16 vCPUs (AMD EPYC)."]}}